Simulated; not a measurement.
{"material": "amorphous Hf₇₀La₃₀ oxynitride with 50% N", "nominal_atomic_percent": {"Hf": 28.23, "La": 12.1, "N": 29.84, "O": 29.84}, "how_its_cells_were_made": "The learned potential PET-MAD-S 1.6 cooled 6 melts of about 101 atoms (starting temperature 4400 to 4500 K) at 97 to 99 K/ps, with its pressure corrected to DFT's, to 45% of their starting temperature, and then to 300 K in a few ps. VASP, in r²SCAN+rVV10 without spin, then relaxed each glass's atoms and volume at 0 K. Springs kept the hot anions from pairing. So fast a quench leaves more disorder than a real glass has, and the composition may really crystallise or unmix.", "cell": "Number 3 of 6. One cell's values scatter about the glass's.", "atoms_in_the_cell": {"Hf": 29, "La": 13, "N": 31, "O": 31}, "structure": {"method": "A learned potential's quench, last relaxed in r²SCAN+rVV10 by our DFT code.", "cubic_cell_side_angstrom": 11.464, "positions_angstrom": {"Hf": [[2.97, 5.42, 8.37], [3.8, 10.13, 11.0], [2.75, 7.29, 11.15], [8.78, 8.23, 1.55], [3.83, 2.79, 6.78], [1.2, 9.18, 8.14], [10.8, 8.56, 4.98], [11.28, 6.38, 2.09], [2.99, 0.21, 8.26], [6.76, 4.4, 8.36], [2.98, 1.01, 1.5], [6.27, 0.53, 8.61], [8.79, 0.14, 11.25], [6.51, 11.26, 2.04], [5.62, 6.55, 11.12], [7.53, 5.56, 2.52], [5.19, 2.61, 3.73], [8.15, 2.57, 2.27], [8.5, 5.73, 10.73], [9.1, 5.22, 5.16], [0.66, 5.05, 10.53], [11.29, 3.01, 2.65], [5.99, 3.17, 0.3], [1.63, 9.25, 2.64], [2.87, 2.71, 10.36], [2.84, 8.33, 5.57], [11.21, 8.6, 11.02], [10.09, 3.06, 11.1], [0.5, 0.56, 10.35]], "La": [[7.55, 8.77, 5.16], [10.18, 6.64, 7.96], [1.64, 0.68, 4.48], [7.97, 1.96, 5.81], [5.09, 5.79, 5.44], [4.78, 8.5, 8.26], [2.95, 4.5, 2.18], [4.92, 11.03, 5.28], [4.76, 8.15, 2.67], [1.41, 5.45, 5.43], [10.31, 11.07, 2.59], [11.28, 3.02, 7.79], [9.6, 10.94, 8.02]], "N": [[10.03, 4.69, 9.73], [6.71, 6.65, 3.96], [2.13, 3.9, 7.14], [0.88, 6.77, 0.25], [7.2, 6.89, 0.94], [9.4, 6.46, 2.7], [10.69, 4.78, 6.27], [3.78, 3.92, 4.38], [9.57, 7.46, 11.18], [2.66, 4.77, 10.48], [4.65, 10.74, 9.14], [6.35, 4.71, 10.43], [1.7, 2.4, 2.33], [7.12, 1.21, 3.44], [6.25, 3.77, 2.22], [3.16, 0.93, 6.34], [8.89, 3.82, 3.63], [3.32, 6.77, 6.91], [0.83, 8.07, 6.35], [0.7, 2.73, 10.3], [3.07, 9.69, 4.0], [2.88, 8.79, 1.1], [9.89, 1.77, 1.33], [4.04, 2.67, 0.65], [6.88, 11.3, 6.87], [8.12, 10.3, 1.26], [0.85, 11.29, 8.46], [3.97, 2.05, 8.74], [2.28, 8.84, 9.83], [2.5, 0.49, 10.89], [10.64, 10.64, 11.13]], "O": [[9.84, 1.46, 9.9], [9.18, 9.11, 3.54], [4.94, 4.56, 7.63], [1.4, 11.18, 2.1], [7.65, 4.58, 6.45], [5.15, 8.58, 5.86], [11.17, 4.4, 0.91], [6.17, 9.88, 3.44], [0.96, 6.02, 8.74], [4.21, 6.29, 0.98], [0.25, 10.19, 4.23], [9.88, 1.45, 6.93], [7.09, 1.44, 0.49], [5.62, 2.33, 5.65], [4.08, 1.0, 3.32], [4.23, 6.63, 9.56], [11.01, 1.58, 4.0], [8.41, 4.01, 0.55], [9.32, 7.16, 5.7], [5.14, 8.55, 10.89], [10.99, 8.73, 1.63], [4.71, 11.08, 1.08], [10.86, 8.73, 8.93], [2.97, 9.76, 7.12], [7.74, 11.12, 9.64], [0.68, 7.53, 3.58], [9.61, 9.66, 6.21], [7.06, 2.45, 8.38], [0.65, 4.86, 3.23], [7.79, 6.25, 8.87], [3.4, 6.86, 4.1]]}}, "density": {"method": "The volume that VASP's r²SCAN+rVV10 gave after the learned potential's quench.", "known_error": "It was 4% from the measured density (root mean square) in 45 oxide glasses and dense films.", "g_per_cm3": 8.72}, "thermal_conductivity": {"method": "Calculated by the harmonic theory of Allen and Feldman, in r²SCAN+rVV10 without spin, by our plane-wave PAW DFT code. That relaxed the cell's atoms again at its volume, to 0.003 eV/Å, and found its force constants by perturbation theory, at 500 eV and Γ. They were interpolated to 4×4×4 wavevectors, with the long-ranged forces of the Born charges. A mode's diffusivity sums its couplings to the others by the heat flux, and we gave that sum's delta function a Gaussian's standard deviation of 0.93 meV, which is four spacings of the lower half of the modes. The modes have Bose–Einstein statistics, and the structure is frozen at every temperature. Anharmonicity, the long free paths of sound waves, any electrons' heat and a film's interfaces are left out.", "known_error": "It usually reads low, and it failed its check on films. For about 55 bulk oxide glasses at room temperature, it gave a median 0.8 of the measured value, and 0.65 to 1.1 for eight in ten. About a quarter of those were measured as diffusivities, which we multiplied by our own heat capacities. For 19 oxide and nitride films the median was 0.8 too, but that range was 0.5 to 1.6, and it predicted the changes between one laboratory's films no better than assuming none. In–Zn and In–Ga–Zn oxides read 0.45 to 0.75, and no oxide of Hf or Zr could be checked. Other temperatures are nearly unchecked, and the cold values can be much lower still, as Si₃N₄'s was at 100 K.", "at_300_k_w_per_m_k": 0.753, "along_x_y_and_z_at_300_k_w_per_m_k": [0.742, 0.785, 0.732], "by_temperature_w_per_m_k": {"100 K": 0.412, "150 K": 0.543, "200 K": 0.638, "250 K": 0.705, "300 K": 0.753, "400 K": 0.812, "500 K": 0.844, "600 K": 0.864}}, "dielectric_response": {"method": "Perturbation theory in r²SCAN+rVV10 by our DFT code, on a shifted 2×2×2 mesh, with the ions' part from the harmonic modes at Γ. One soft mode can dominate that part in a cell.", "known_error": "These weren't themselves checked against measurements. In 356 oxide cells both constants were a median 2% above those of a method in VASP, whose static constant erred by about 25% against measured oxides. That one was 1.6 to 1.8 times too high for five of nine films with much La or Zr, and only 0.4 to 0.6 of the four highest measured constants, those of Nb₂O₅, SrTa₂O₆, LaLuO₃ and a bismuth borate.", "electronic_dielectric_constant": 5.86, "static_dielectric_constant": 26.4, "mean_born_charges_e": {"Hf": 4.67, "La": 4.21, "N": -3.36, "O": -2.77}}, "run_times": ["r²SCAN+rVV10 relaxation, perturbation theory with a field and Allen–Feldman sums in our DFT code (104 atoms): 1,170 s on 16 vCPUs (AMD EPYC)."]}